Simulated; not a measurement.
{"formula": "PrSbTe", "space_group": "P4/nmm", "property": "vacancy", "of": {"defect": "Te vacancy", "charge": 0}, "method": {"name": "r²SCAN+rVV10 supercell, relaxed in a fixed cell", "program": "our DFT code", "known_error": "In 25 pure metals the vacancy's energy was 0.3 eV from the measured one on average and up to 1.1 eV off; no alloy or metallic compound was checked, and of magnetic compounds only two oxides, whose O vacancies were 0.3 and 0.9 eV too high."}, "notes": ["It is in a supercell of 60 atoms that repeats every 13.7 Å.", "The 4f electrons of Pr are held in the core, so a vacancy's electrons or holes can't change their number here. If they do in the real crystal, the vacancy takes less energy.", "In the compound the chemical potential of Te is at most its element's, and wherever it is lower, the vacancy costs less by as much.", "The values leave out spin–orbit coupling.", "The remaining notes are on the crystal's structure and ground state.", "Pr is calculated as trivalent, with its 4f electrons held in the core, so their moment and levels are left out. Its PAW file is pslibrary's, regenerated with an added f projector that was set by agreement with VASP.", "The ground state's values with spin–orbit coupling are our DFT code's without it, plus the changes that VASP finds in r²SCAN, since our DFT code can't add it with our PAW files that hold 4f electrons in the core."], "caution": "Some of these results are doubtful; see the notes after them.", "values": {"formation_energy_with_its_atom_put_in_its_element_eV": 2.34, "the_same_with_no_atom_moved_eV": 2.88, "element_as": "trigonal Te (space group P3_121)", "change_of_net_moment_without_4f_moments_muB": 0.0}, "structure": {"origin_choice": 2, "cell": {"a": 4.341, "c": 9.627}, "sites": [["Pr", "2c", 0.25, 0.25, 0.2758], ["Sb", "2a", 0.75, 0.25, 0], ["Te", "2c", 0.25, 0.25, 0.6233]], "relaxed_in": "r²SCAN+rVV10", "starting_structure": "a calculated one from the Materials Project"}, "ground_state": {"method": "r²SCAN+rVV10", "program": "our DFT code", "energy_above_hull_meV_per_atom": 0, "magnetic_order_without_4f_moments": "none"}, "notes_on_the_results": {"notes": ["The energy with no atom moved is rough, since it adds the gain by relaxing as found on the relaxation's coarser k-points.", "Relaxing moves the nearest atoms: 5 Pr by 0.16 Å outwards.", "The final run's finer k-points lowered the vacancy's energy by 0.14 eV, which is included. A learned potential (PET-OMat) gave DFT its first guess, and found no other low minimum by pushing the atoms around this vacancy."]}, "run_times": {"this_property": ["The learned potential PET-OMat, relaxations of a supercell with a vacancy (59 atoms, 1 defect position): 28 s on 16 vCPUs (AMD EPYC).", "Our DFT code, r²SCAN+rVV10 relaxation in a fixed cell, 2 runs (2×2×2 k-mesh, 4 steps): 29 s (59 atoms) and 38 s (60 atoms) on 16 vCPUs (AMD EPYC).", "Our DFT code, r²SCAN+rVV10 single point, 4 runs (59 atoms): from 21 s (2×2×2 k-mesh) to 54 s (3×3×3 k-mesh) on 16 vCPUs (AMD EPYC), summing to 2.6 min.", "Our DFT code, r²SCAN+rVV10 single point, 2 runs (6 atoms): 6 s (80 k-points) and 9 s (270 k-points) on 4 vCPUs (AMD EPYC).", "Together these used 67 vCPU-minutes.", "Its runs, timed or not, include those on the perfect crystal, but not any shared ones behind its element's energy."]}}